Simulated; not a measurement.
{"formula": "CaCu2ZnAl", "space_group": "Imm2", "property": "Bader charges", "method": {"name": "r²SCAN, with Bader's analysis of the density", "program": "our DFT code", "known_error": "In our tests on over 100 crystals, our DFT code's and VASP's mean charges of an element differed by 0.01 e in the median, and by about 0.3 e at most, in perchlorates, where our DFT code's match a calculation with all the electrons."}, "notes": ["Sites are numbered by element in the order of the structure's list, and are given only where an element's atoms differ by 0.05 e or more.", "A Bader charge is not an oxidation state: in a salt it's usually smaller, and in an alloy it also counts how the atoms share the space.", "Our own script averages the atoms' charges, and gives any maximum of the density on a bond between two like atoms of a non-metal or metalloid to those atoms.", "Electrons between the atoms, as in an electride, count as an atom's unless the density has a maximum there."], "values": {"mean_charges_e": {"Ca": 1.39, "Cu": -0.82, "Zn": -0.82, "Al": 1.05}, "charges_of_unlike_sites_e": {"Cu1": -1.17, "Cu2": -0.46}, "mean_basin_volumes_Å3": {"Ca": 13.8, "Cu": 19.6, "Zn": 21.5, "Al": 12.7}}, "structure": {"cell": {"a": 3.895, "b": 4.126, "c": 10.854}, "sites": [["Ca", "2a", 0, 0, 0], ["Cu", "2a", 0, 0, 0.3908], ["Cu", "2b", 0, 0.5, 0.2601], ["Zn", "2a", 0, 0, 0.6163], ["Al", "2b", 0, 0.5, 0.7567]], "relaxed_in": "r²SCAN", "starting_structure": "a calculated one from the Alexandria database"}, "ground_state": {"method": "r²SCAN", "program": "our DFT code", "energy_above_hull_meV_per_atom": 100, "magnetic_order": "none"}, "run_times": {"this_property": ["Our DFT code, r²SCAN single point with Bader charges (5 atoms, 1,125 k-points): 38 s on 4 vCPUs (AMD EPYC)."]}}